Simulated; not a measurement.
{"formula": "GeSb2Te4", "space_group": "R3m", "property": "effective masses", "method": {"name": "r²SCAN+rVV10 without spin–orbit coupling or phonons, as the bare bands' conductivity masses, averaged over each edge's carriers at 300 K", "program": "The DFT code and BoltzTraP2 26.3.1", "known_error": "In our tests on two lead chalcogenides, of whose gaps spin–orbit coupling takes much, masses without it were about four times the measured ones or more."}, "notes": ["A carrier's mass is the harmonic mean over directions.", "The distance to the next band is the least at one k-point, among the states within 0.1 eV of the edge.", "Coordinates of k are in the reciprocal axes of the conventional cell.", "The remaining notes are on the crystal's structure and ground state.", "Without spin–orbit coupling, a narrow gap in r²SCAN+rVV10 of a compound of Sb, Te, Hg or Tl can be too wide as well as too narrow.", "With spin–orbit coupling a gap in r²SCAN+rVV10 is usually too narrow, so it needn't be nearer the real one than the gap without."], "caution": "Some of these results are doubtful; see the notes after them.", "values": {"electron_mass_mₑ": 0.22, "electron_masses_by_direction_mₑ": {"in the ab plane": 0.16, "along c": 1.1}, "electron_density_of_states_mass_mₑ": 2.3, "effective_density_of_conduction_states_at_300_K_per_cm3": 8.9e+19, "conduction_bottom_at": "near k = (0.02, 0.04, 0.34)", "distance_to_the_next_conduction_band_eV": 0.0, "hole_mass_mₑ": 0.24, "hole_masses_by_direction_mₑ": {"in the ab plane": 0.19, "along c": 0.69}, "hole_density_of_states_mass_mₑ": 0.52, "effective_density_of_valence_states_at_300_K_per_cm3": 9.5e+18, "valence_top_at": "zone-boundary point k = (0, 0, 1.5)", "distance_to_the_next_valence_band_eV": 0.57}, "structure": {"cell": {"a": 4.243, "c": 41.948}, "sites": [["Ge", "3a", 0, 0, 0], ["Sb", "3a", 0, 0, 0.1452], ["Sb", "3a", 0, 0, 0.5739], ["Te", "3a", 0, 0, 0.2821], ["Te", "3a", 0, 0, 0.4379], ["Te", "3a", 0, 0, 0.7], ["Te", "3a", 0, 0, 0.8603]], "relaxed_in": "r²SCAN+rVV10", "starting_structure": "a calculated one from the Materials Project"}, "ground_state": {"method": "r²SCAN+rVV10", "program": "dft", "energy_above_hull_meV_per_atom": 15, "magnetic_order": "none"}, "notes_on_the_results": {"notes": ["Spin–orbit coupling, which is left out, takes much of HSE06's gap, so the real masses may be far from these, and even several times lighter.", "The conduction band comes within 0.02 eV of its bottom at the zone-boundary point k = (0, 0, 1.5) too.", "HSE06 puts the conduction bottom near k = (0, 0.03, 1.17), so the electrons' masses may differ from these.", "With spin–orbit coupling HSE06 leaves little or no gap, so the real crystal may be a semimetal without these band edges.", "The remaining notes are on the crystal's structure and ground state.", "Another structure of this formula, one from Alexandria in space group R-3m, lies 7 meV per atom below the crystal."]}, "run_times": {"this_property": ["r²SCAN+rVV10 single point with band energies, 2 runs (7 atoms, 121 k-points): 7 s (bands at 1 k-point) and 11 s (bands at 30 k-points) on 4 vCPUs (AMD EPYC).", "r²SCAN+rVV10 single point with band energies, 5 runs (7 atoms, 121 k-points): from 13 s (bands at 260 k-points) to 37 s (bands at 320 k-points) on 16 vCPUs, summing to 2.0 min.", "BoltzTraP2, band interpolation and Boltzmann transport (7 atoms, 4 bands, 722 irreducible k-points): 15 s on 4 vCPUs (AMD EPYC).", "Together these used 34 vCPU-minutes."]}}